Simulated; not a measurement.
{"formula": "CH2ClI", "space_group": "Pna2_1", "property": "electric field gradients and quadrupole couplings", "method": {"name": "r²SCAN+rVV10", "program": "dft", "known_error": "In our tests on 74 crystals, 83 quadrupole couplings of various elements lay typically 10% from the measured ones, and within 25% four times in five, though small ones can be far off."}, "notes": ["The gradients are for atoms at rest. Vzz is the tensor's principal value of largest size. A coupling is the size of eQVzz/h, for the isotope's tabulated quadrupole moment Q (Stone, IAEA, INDC(NDS)-0833, 2021). A site's number counts its element's sites in the structure's order.", "Spin–orbit coupling is left out, which can move the gradients at and beside I. In our tests it moved some heavy elements' by next to nothing, and Bi's in Bi₂Se₃ by over half.", "Our tests had no ²H. Where water or a CH₃, NH₃ or NH₄ group turns, a measured coupling is an average, and can be far smaller.", "The remaining notes are on the crystal's structure and ground state.", "In a crystal of molecules, the gap in r²SCAN+rVV10 was typically 35 to 45% narrower than by G₀W₀ in our tests.", "With spin–orbit coupling a gap in r²SCAN+rVV10 is usually too narrow, so it needn't be nearer the real one than the gap without."], "caution": "Some of these results are doubtful; see the notes after them.", "values": {"sites": {"C1": {"Vzz_1e21_V_per_m2": -4.3, "asymmetry": 0.88}, "C2": {"Vzz_1e21_V_per_m2": -4.37, "asymmetry": 0.84}, "H1": {"Vzz_1e21_V_per_m2": 2.75, "asymmetry": 0.05, "isotope": "2H", "quadrupole_coupling_size_MHz": 0.19, "highest_NQR_line_MHz": 0.145}, "H2": {"Vzz_1e21_V_per_m2": 2.75, "asymmetry": 0.05, "isotope": "2H", "quadrupole_coupling_size_MHz": 0.19, "highest_NQR_line_MHz": 0.145}, "H3": {"Vzz_1e21_V_per_m2": 2.75, "asymmetry": 0.05, "isotope": "2H", "quadrupole_coupling_size_MHz": 0.19, "highest_NQR_line_MHz": 0.145}, "H4": {"Vzz_1e21_V_per_m2": 2.74, "asymmetry": 0.05, "isotope": "2H", "quadrupole_coupling_size_MHz": 0.19, "highest_NQR_line_MHz": 0.144}, "I1": {"Vzz_1e21_V_per_m2": 111, "asymmetry": 0.06, "isotope": "127I", "quadrupole_coupling_size_MHz": 1848, "highest_NQR_line_MHz": 554}, "I2": {"Vzz_1e21_V_per_m2": 109, "asymmetry": 0.08, "isotope": "127I", "quadrupole_coupling_size_MHz": 1817, "highest_NQR_line_MHz": 544}, "Cl1": {"Vzz_1e21_V_per_m2": 35.9, "asymmetry": 0.06, "Vzz_axis": "towards a neighbouring C", "isotope": "35Cl", "quadrupole_coupling_size_MHz": 70.9, "highest_NQR_line_MHz": 35.5}, "Cl2": {"Vzz_1e21_V_per_m2": 36.0, "asymmetry": 0.05, "Vzz_axis": "towards a neighbouring C", "isotope": "35Cl", "quadrupole_coupling_size_MHz": 71.1, "highest_NQR_line_MHz": 35.6}}}, "structure": {"cell": {"a": 7.642, "b": 4.859, "c": 20.808}, "sites": [["C", "4a", 0.0592, -0.0008, 0], ["C", "4a", 0.2282, 0.0105, 0.1918], ["H", "4a", 0.0499, 0.1948, 0.0249], ["H", "4a", 0.1019, 0.0654, 0.2118], ["H", "4a", 0.1898, 0.9575, 0.9821], ["H", "4a", 0.2254, 0.8181, 0.1655], ["I", "4a", 0.1097, 0.9784, 0.4172], ["I", "4a", 0.0999, 0.4482, 0.7726], ["Cl", "4a", -0.0009, 0.7319, 0.0535], ["Cl", "4a", 0.2028, 0.7766, 0.6398]], "relaxed_in": "r²SCAN+rVV10", "starting_structure": "a measured one from the Crystallography Open Database"}, "ground_state": {"method": "r²SCAN+rVV10", "program": "dft", "energy_above_hull_meV_per_atom": 185, "magnetic_order": "none"}, "notes_on_the_results": {"notes": ["By Löwdin's projections, Cl1's p orbital along the axis of Vzz holds 1.27 electrons, and the two across it 1.95 each on average; Cl2's p orbital along the axis of Vzz holds 1.27 electrons, and the two across it 1.95 each on average. These counts move charge from anions to cations, so they compare only between sites with like neighbours, and to about 0.03 electron. In our tests such counts followed large changes of a gradient, but not always those of about 10%.", "Where the asymmetry is near 1, Vzz's sign and axis say little.", "The remaining notes are on the crystal's structure and ground state.", "Its volume ends 7% smaller than in the measured structure from which it began. The calculation leaves out thermal and zero-point expansion."]}, "run_times": {"this_property": ["r²SCAN+rVV10 single point with electric field gradients (40 atoms, 48 k-points): 26 s on 16 vCPUs (AMD EPYC).", "r²SCAN+rVV10 single point (40 atoms, 48 k-points): 39 s on 16 vCPUs (AMD EPYC).", "Together these used 17 vCPU-minutes."]}}